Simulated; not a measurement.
{"formula": "Am2O2I", "space_group": "C2/m", "property": "magnetic ground state among collinear orders", "method": {"name": "r²SCAN", "program": "dft", "known_error": "On compounds of Ce, Yb and the actinides in our tests, it told rightly whether a magnet has a net moment or is an antiferromagnet in 29 of 41, and gave moments to 30 of 43 that have no magnetic order."}, "notes": ["The moments are spins alone, and a site's is that within a sphere whose radius is about 0.4 of its atom's shortest bond.", "A label such as Am1 counts that element's sites, in the structure's order.", "The values with spin–orbit coupling rest on a further run, with no atom moved and the spins started along c. All the others leave it out.", "The polarisation is averaged over about 0.1 eV.", "Nearly all the compounds of Am from which the hull is built are copies of like elements' compounds, so a missing competing phase is likelier than usual.", "A partly filled 5f shell has several states in r²SCAN, and a calculation can end in one that is up to 0.1 eV per atom above the lowest, with another gap and another ranking of the magnetic orders. In our tests, r²SCAN's volumes for metals with moments on americium ran from 4 to 15% too large. In our tests against measurement, r²SCAN bound trivalent americium too weakly, by about 0.8 eV for each Am atom, and tetravalent by 0.4. So it can make americium divalent where it really isn't.", "The moments on americium are the spins alone, without the orbital moment. In trivalent americium, the usual kind, the orbital moment cancels the spin, so americium may really have no moment.", "Without a U, r²SCAN can turn an insulating oxide or halide with moments into a metal.", "r²SCAN can give a metal moments that are too large, or that the real one lacks, and can choose the wrong order."], "caution": "Some of these results are doubtful; see the notes after them.", "structure": {"cell": {"a": 12.848, "b": 4.035, "c": 9.898, "beta": 118.47}, "sites": [["Am", "4i", 0.0191, 0, 0.2825], ["Am", "4i", 0.3411, 0, 0.9403], ["O", "4i", 0.1558, 0, 0.9388], ["O", "4i", 0.4674, 0, 0.8305], ["I", "4i", 0.3274, 0, 0.3773]], "relaxed_in": "r²SCAN", "starting_structure": "a guess, made by putting other elements into another crystal's structure, with its cell estimated from like compounds, by learned potentials and a fit to DFT's volumes"}, "values": {"magnetic_order": "ferromagnetic", "kind_of_order_is_decided_in_this_method": true, "net_moment_μB_per_formula_unit": 13.0, "magnetisation_T": 1.34, "site_moments_μB": {"Am1": 5.75, "Am2": 5.6, "O1": -0.08, "O2": -0.08}, "spin_polarisation_at_fermi_level_percent": 100, "whole_band_gap_of_the_insulating_spin_eV": 4.0, "with_spin_orbit": {"sizes_of_spin_moments_μB": {"Am": {"from": 5.43, "to": 5.55}}, "net_spin_moment_μB_per_formula_unit": 12.7}, "without_it_on_the_same_k_points": {"sizes_of_spin_moments_μB": {"Am": {"from": 5.6, "to": 5.75}}, "net_spin_moment_μB_per_formula_unit": 13.0}, "list_of_orders": [{"order": "parallel spins", "energy_meV_per_magnetic_atom": 0}, {"order": "spins opposed in none of the Am1–Am2 pairs at 3.66 Å, none of the Am2–Am2 pairs at 3.67 Å, all of the Am1–Am1 pairs at 4.56 Å, none of the bridged Am1–Am1 pairs at 6.73 Å and all of the Am1–Am2 pairs at 7.08 Å", "energy_meV_per_magnetic_atom": 4.5}, {"order": "spins opposed in 1/4 of the Am1–Am2 pairs at 3.66 Å, none of the Am2–Am2 pairs at 3.67 Å, half of the Am1–Am1 pairs at 4.56 Å, 1/4 of the bridged Am1–Am1 pairs at 6.73 Å and half of the Am1–Am2 pairs at 7.08 Å", "energy_meV_per_magnetic_atom": 15.0}]}, "ground_state": {"method": "r²SCAN", "program": "dft", "energy_above_hull_meV_per_atom": 0}, "notes_on_the_results": {"notes": ["By their coarse meshes of k-points, the list's energies can be several meV off.", "The pairs that I bridges at over 140° are Am–I–Am at 7.08 Å (175°).", "This is the lowest state found from 25 collinear starts. The list's distances and energies, per Am, are from rougher runs with fewer k-points, on the structure relaxed from parallel spins. With the full k-points, and relaxed only where that promised a gain, the best other state lies 4.5 meV per Am higher. The list leaves out further states, from +15.8 up.", "It is a half-metal, with its gap in the minority spin. DFT can miss strong correlation in the 5f bands of americium, so the real states at the Fermi level may be quite different.", "Spin–orbit coupling takes the ground state's density of states at the Fermi level from 0.41 to 0.94 per eV per atom. So large a change may come from a sharp peak, and is then unreliable."]}}